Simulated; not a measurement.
{"material": "amorphous Hf₀.₈Zr₀.₂O₁.₂₂N₀.₅₂ on Ge", "family": "amorphous insulators on silicon, germanium and other cubic channels", "design": {"channel": "Ge", "host": "Hf", "guest": "Zr", "share": 0.2, "nitrogen": 0.3}, "what": "one periodic stack of amorphous Hf₀.₈Zr₀.₂O₁.₂₂N₀.₅₂ and Ge(001), with two interfaces", "formula": "Hf37Zr9Ge88N28O66", "method": "A stack is periodic, with two abrupt interfaces on Ge(001), and has no native oxide, interlayer, hydrogen or fixed charge. The insulator has just enough extra anions to take the electrons of the faces' cut bonds. The insulator was melted and quenched between the faces by the learned potential PET-MAD, with every mass set to 25 u, under restraints that keep the channel whole, its back bonds free of anions, the anions apart and the film unpolarised. Then r²SCAN relaxed it for up to about eight steps at one k-point, with the channel's inner planes held, and lined up the two sides by the potentials at their atoms. The insulator's edges are medians over 6 cells of the glass alone, which PET-MAD quenched and r²SCAN relaxed. They are from PBE0 with 1/ε∞ of exact exchange, in one snapshot of PET-MAD's zero-point and 300 K vibrations. The channel's edges are HSE06's at r²SCAN's lattice, with the valence edge raised as spin–orbit coupling raises r²SCAN's. The code is our DFT code, but for the channel's lattice and spin–orbit shift and the glass's ε∞, which are VASP's.", "check_against_measurements": {"summary": "This method failed its check, against internal photoemission from one group on 12 channels and photoemission from seven groups on silicon. Between channels, a change in the insulator's conduction edge over the channel's valence edge was 0.68 eV off (root mean square), where 0.5 was allowed and predicting no change gives 0.70. A change of insulator was 0.69 eV off for electrons, against 0.64, and 0.87 for holes, against 0.92. Without silica, both were about twice as far off as predicting no change. Against internal photoemission, the conduction edges of insulators other than silica lay 0.5 eV too low on silicon, on average, and 0.5 eV too high on germanium. Barriers for holes were 0.7 eV too high on average, and Al₂O₃'s and HfO₂'s on silicon 0.9 to 2.3 eV too high. Nine of the alloy channels weren't compared, SiGe among them. The channel's gap, which the barrier for electrons subtracts, is unchecked, as are the density, the permittivity and the bonds.", "properties": {}}, "caveats": ["The potential feels no long-range field, and it sets where the ions near the interface end up, and so the interface's dipole. Melting eight pairs again in r²SCAN moved their mean barriers by up to 0.7 eV, and the standard errors leave that out.", "A stack has a gap if r²SCAN gives it over 0.3 eV at its one k-point. The others are averaged in, and the mean is unsound if they are the majority.", "By our own rule, a cell is partly crystallised if its cations' strongest Bragg peak is over half a perfect crystal's. Glassy ones have 0.15 to 0.4 of it, and some lie between.", "The hybrid's gaps of these glasses can miss those of real films by about 2 eV either way. Silica's is 9.9 eV against a measured 8.9 (Afanas'ev and Stesmans, 2000)."], "against_photoemission": "This very pair wasn't compared. In the check's HfO₂ on Ge, the insulator's conduction edge over the channel's valence edge is 0.52 eV above one group's measured value, and the barrier for holes is within 0.1 eV of what follows from that group's gap of the insulator. Nitrogen moves the valence edge, and this design may miss by another amount.", "this_stack": {"electron_barrier_ev": 2.494, "hole_barrier_ev": 1.211, "r2scan_gap_at_one_k_point_ev": 0.04}, "mean_of_all_stacks": {"electron_barrier_ev": 1.914, "hole_barrier_ev": 1.787, "percent_with_a_gap": 50.0}, "partly_crystallised": false, "strongest_bragg_peak_of_the_cations": 0.251, "mean_atom_of_the_channel_faces": {"bonds_to_insulator_anions": 1.812, "bonds_to_insulator_cations": 0.062, "bonds_along_the_face": 0.25, "share_with_under_four_bonds": 0.0}, "largest_force_left_ev_angstrom": 0.141, "quench_ps": 13.8, "structure_from_learned_potential": {"lattice_angstrom": [[11.361, 0.0, 0.0], [0.0, 11.361, 0.0], [0.0, 0.0, 30.43]], "sites_fractional": [["Ge", 0.9759, 0.9702, 0.4696], ["Ge", 0.29, 0.2675, 0.4847], ["Ge", 0.9734, 0.4648, 0.4795], ["Ge", 0.3217, 0.7967, 0.4609], ["Ge", 0.4867, 0.9504, 0.4619], ["Ge", 0.7704, 0.2629, 0.4743], ["Ge", 0.4914, 0.478, 0.453], ["Ge", 0.7618, 0.7857, 0.4607], ["Ge", 0.1249, 0.3618, 0.4297], ["Ge", 0.3732, 0.1172, 0.4264], ["Ge", 0.1294, 0.8661, 0.4241], ["Ge", 0.381, 0.6301, 0.415], ["Ge", 0.6315, 0.3511, 0.4169], ["Ge", 0.8867, 0.13, 0.4234], ["Ge", 0.6306, 0.8806, 0.4098], ["Ge", 0.8836, 0.6237, 0.4266], ["Ge", 0.0052, 0.2528, 0.375], ["Ge", 0.2455, 0.0004, 0.376], ["Ge", 0.003, 0.7442, 0.3756], ["Ge", 0.2418, 0.4974, 0.3767], ["Ge", 0.4934, 0.2376, 0.3736], ["Ge", 0.7595, 0.0135, 0.3726], ["Ge", 0.5041, 0.7507, 0.3689], ["Ge", 0.7526, 0.4997, 0.3764], ["Ge", 0.125, 0.125, 0.3267], ["Ge", 0.375, 0.375, 0.3267], ["Ge", 0.125, 0.625, 0.3267], ["Ge", 0.375, 0.875, 0.3267], ["Ge", 0.625, 0.125, 0.3267], ["Ge", 0.875, 0.375, 0.3267], ["Ge", 0.625, 0.625, 0.3267], ["Ge", 0.875, 0.875, 0.3267], ["Ge", 0.0, 0.0, 0.28], ["Ge", 0.25, 0.25, 0.28], ["Ge", 0.0, 0.5, 0.28], ["Ge", 0.25, 0.75, 0.28], ["Ge", 0.5, 0.0, 0.28], ["Ge", 0.75, 0.25, 0.28], ["Ge", 0.5, 0.5, 0.28], ["Ge", 0.75, 0.75, 0.28], ["Ge", 0.125, 0.375, 0.2333], ["Ge", 0.375, 0.125, 0.2333], ["Ge", 0.125, 0.875, 0.2333], ["Ge", 0.375, 0.625, 0.2333], ["Ge", 0.625, 0.375, 0.2333], ["Ge", 0.875, 0.125, 0.2333], ["Ge", 0.625, 0.875, 0.2333], ["Ge", 0.875, 0.625, 0.2333], ["Ge", 0.0, 0.25, 0.1867], ["Ge", 0.25, 0.0, 0.1867], ["Ge", 0.0, 0.75, 0.1867], ["Ge", 0.25, 0.5, 0.1867], ["Ge", 0.5, 0.25, 0.1867], ["Ge", 0.75, 0.0, 0.1867], ["Ge", 0.5, 0.75, 0.1867], ["Ge", 0.75, 0.5, 0.1867], ["Ge", 0.125, 0.125, 0.14], ["Ge", 0.375, 0.375, 0.14], ["Ge", 0.125, 0.625, 0.14], ["Ge", 0.375, 0.875, 0.14], ["Ge", 0.625, 0.125, 0.14], ["Ge", 0.875, 0.375, 0.14], ["Ge", 0.625, 0.625, 0.14], ["Ge", 0.875, 0.875, 0.14], ["Ge", 0.9998, 0.996, 0.0937], ["Ge", 0.2471, 0.2508, 0.0903], ["Ge", 0.9931, 0.4987, 0.0898], ["Ge", 0.2526, 0.7495, 0.0931], ["Ge", 0.492, 0.0053, 0.0922], ["Ge", 0.7492, 0.2556, 0.0927], ["Ge", 0.4921, 0.5054, 0.0931], ["Ge", 0.7501, 0.7547, 0.0927], ["Ge", 0.1127, 0.3651, 0.0414], ["Ge", 0.3678, 0.1233, 0.0416], ["Ge", 0.1237, 0.8674, 0.0482], ["Ge", 0.3763, 0.6337, 0.0425], ["Ge", 0.6214, 0.3872, 0.0475], ["Ge", 0.8713, 0.1195, 0.0493], ["Ge", 0.6168, 0.8772, 0.0476], ["Ge", 0.8682, 0.632, 0.0425], ["Ge", 0.011, 0.199, 0.9963], ["Ge", 0.2337, 0.9902, 0.9966], ["Ge", 0.0179, 0.736, 0.9967], ["Ge", 0.2187, 0.5239, 0.0023], ["Ge", 0.5161, 0.2456, 0.0014], ["Ge", 0.7201, 0.0234, 0.0033], ["Ge", 0.5387, 0.7319, 0.9963], ["Ge", 0.6868, 0.5622, 0.0048], ["Zr", 0.3351, 0.2238, 0.6605], ["Hf", 0.8358, 0.2962, 0.7972], ["O", 0.8457, 0.999, 0.7679], ["O", 0.9088, 0.2037, 0.8533], ["Hf", 0.5061, 0.0672, 0.8302], ["Zr", 0.7576, 0.0086, 0.5439], ["O", 0.1422, 0.3768, 0.7919], ["O", 0.8447, 0.8258, 0.7135], ["O", 0.096, 0.7655, 0.5391], ["Hf", 0.8238, 0.6051, 0.8276], ["O", 0.1128, 0.0866, 0.9831], ["O", 0.7182, 0.4626, 0.5824], ["O", 0.3796, 0.4123, 0.7953], ["O", 0.3655, 0.1052, 0.7836], ["O", 0.6832, 0.5395, 0.9479], ["O", 0.4325, 0.2311, 0.5146], ["Hf", 0.5386, 0.7603, 0.7918], ["Hf", 0.4279, 0.4103, 0.5459], ["O", 0.2884, 0.0572, 0.6918], ["O", 0.5023, 0.6257, 0.669], ["O", 0.7803, 0.0485, 0.6848], ["N", 0.7417, 0.5183, 0.6716], ["O", 0.6298, 0.6604, 0.5732], ["Hf", 0.06, 0.3291, 0.85], ["Hf", 0.2802, 0.7219, 0.7431], ["O", 0.048, 0.4891, 0.5314], ["Hf", 0.2874, 0.2582, 0.797], ["Zr", 0.6153, 0.6185, 0.8961], ["O", 0.9646, 0.22, 0.672], ["O", 0.1728, 0.2421, 0.6272], ["O", 0.2702, 0.4666, 0.9514], ["O", 0.4128, 0.1213, 0.6146], ["O", 0.0411, 0.4154, 0.9044], ["Hf", 0.8172, 0.3138, 0.5737], ["Zr", 0.4603, 0.0883, 0.5537], ["O", 0.4735, 0.473, 0.8816], ["O", 0.6362, 0.0789, 0.8773], ["O", 0.3902, 0.8542, 0.777], ["N", 0.9996, 0.4947, 0.7083], ["O", 0.0064, 0.6593, 0.8772], ["N", 0.2784, 0.9225, 0.9464], ["Hf", 0.3246, 0.5832, 0.6339], ["Hf", 0.6358, 0.5937, 0.7189], ["Zr", 0.5741, 0.3918, 0.6478], ["Hf", 0.348, 0.3444, 0.912], ["O", 0.3203, 0.0175, 0.5271], ["O", 0.6253, 0.0451, 0.5865], ["O", 0.6033, 0.8964, 0.8281], ["O", 0.0599, 0.0167, 0.5151], ["Hf", 0.111, 0.3675, 0.5848], ["O", 0.9828, 0.2345, 0.5732], ["N", 0.1498, 0.5283, 0.6145], ["Hf", 0.2381, 0.0564, 0.8928], ["Hf", 0.695, 0.9473, 0.7323], ["O", 0.7132, 0.2877, 0.9074], ["O", 0.429, 0.6205, 0.7694], ["Hf", 0.7716, 0.6328, 0.6168], ["O", 0.2122, 0.7425, 0.6351], ["O", 0.2458, 0.332, 0.5409], ["O", 0.9652, 0.8163, 0.9518], ["O", 0.3056, 0.2882, 0.7289], ["Hf", 0.9421, 0.0965, 0.7203], ["O", 0.3538, 0.8376, 0.6951], ["O", 0.8607, 0.6338, 0.5542], ["O", 0.0697, 0.0042, 0.7611], ["N", 0.3822, 0.9666, 0.8669], ["N", 0.5368, 0.7718, 0.9362], ["Hf", 0.6107, 0.2575, 0.7432], ["Hf", 0.3777, 0.453, 0.7258], ["O", 0.2724, 0.6729, 0.8865], ["O", 0.9335, 0.4198, 0.6139], ["O", 0.4842, 0.3159, 0.9518], ["N", 0.7126, 0.7952, 0.6384], ["Hf", 0.5393, 0.8073, 0.6595], ["N", 0.114, 0.6225, 0.9743], ["O", 0.9246, 0.1964, 0.9488], ["Hf", 0.0317, 0.1042, 0.6198], ["N", 0.1157, 0.7717, 0.7192], ["O", 0.5252, 0.3267, 0.5881], ["N", 0.95, 0.7065, 0.6318], ["O", 0.6278, 0.1432, 0.988], ["O", 0.3372, 0.7696, 0.5189], ["O", 0.4563, 0.8269, 0.601], ["O", 0.3969, 0.5664, 0.5744], ["Hf", 0.0137, 0.0543, 0.8219], ["N", 0.5543, 0.4851, 0.5069], ["O", 0.7404, 0.2697, 0.6318], ["O", 0.2073, 0.6222, 0.7959], ["Hf", 0.373, 0.8182, 0.9049], ["Zr", 0.1838, 0.919, 0.5462], ["Hf", 0.8759, 0.869, 0.6494], ["Hf", 0.4179, 0.9911, 0.7313], ["O", 0.2385, 0.4395, 0.8665], ["O", 0.7541, 0.9887, 0.9481], ["N", 0.8324, 0.401, 0.5017], ["N", 0.3834, 0.41, 0.6553], ["O", 0.2677, 0.2, 0.9275], ["N", 0.7601, 0.7324, 0.8751], ["N", 0.6021, 0.7844, 0.7295], ["Zr", 0.631, 0.1071, 0.6476], ["Hf", 0.8816, 0.3876, 0.6763], ["O", 0.0819, 0.9737, 0.8828], ["N", 0.5349, 0.2309, 0.6801], ["N", 0.5588, 0.431, 0.7258], ["O", 0.9943, 0.867, 0.8209], ["N", 0.6587, 0.2768, 0.8087], ["Zr", 0.0555, 0.5255, 0.7711], ["Hf", 0.0322, 0.6394, 0.5724], ["O", 0.784, 0.2891, 0.7306], ["N", 0.5559, 0.9377, 0.5178], ["N", 0.1646, 0.9877, 0.6058], ["N", 0.8393, 0.9013, 0.4924], ["Hf", 0.9632, 0.8317, 0.8862], ["Hf", 0.1932, 0.9051, 0.6656], ["Hf", 0.0869, 0.6283, 0.6726], ["O", 0.8461, 0.9737, 0.8739], ["O", 0.4812, 0.6883, 0.852], ["Hf", 0.9786, 0.8388, 0.7561], ["O", 0.4324, 0.2394, 0.8559], ["N", 0.9246, 0.4442, 0.8143], ["O", 0.8788, 0.0014, 0.5962], ["N", 0.5525, 0.9771, 0.6826], ["Hf", 0.5989, 0.3419, 0.8655], ["O", 0.3536, 0.4124, 0.4737], ["O", 0.9417, 0.6691, 0.7822], ["Hf", 0.7106, 0.5553, 0.5251], ["Hf", 0.8029, 0.1436, 0.9068], ["Zr", 0.685, 0.8999, 0.8884], ["O", 0.6976, 0.4959, 0.8572], ["Hf", 0.5057, 0.7667, 0.5449], ["N", 0.751, 0.1807, 0.5259], ["Hf", 0.3512, 0.5613, 0.8338], ["O", 0.9717, 0.2003, 0.775], ["N", 0.1595, 0.1706, 0.8406], ["N", 0.5804, 0.0682, 0.7631], ["Hf", 0.132, 0.5651, 0.9081], ["N", 0.019, 0.9816, 0.6746], ["O", 0.692, 0.6257, 0.7837], ["O", 0.6546, 0.7086, 0.493], ["N", 0.258, 0.5792, 0.7027]]}, "structure_after_r2scan": {"lattice_angstrom": [[11.361, 0.0, 0.0], [0.0, 11.361, 0.0], [0.0, 0.0, 30.43]], "sites_fractional": [["Ge", 0.977, 0.9717, 0.4717], ["Ge", 0.302, 0.271, 0.4895], ["Ge", 0.9779, 0.469, 0.4826], ["Ge", 0.321, 0.7999, 0.4635], ["Ge", 0.4882, 0.9436, 0.4691], ["Ge", 0.7751, 0.2647, 0.4771], ["Ge", 0.4933, 0.4807, 0.4578], ["Ge", 0.7628, 0.789, 0.4633], ["Ge", 0.1236, 0.3721, 0.4272], ["Ge", 0.3822, 0.1133, 0.4262], ["Ge", 0.1301, 0.8687, 0.4249], ["Ge", 0.3838, 0.6324, 0.4176], ["Ge", 0.6343, 0.3557, 0.4193], ["Ge", 0.8871, 0.131, 0.424], ["Ge", 0.6303, 0.8861, 0.4115], ["Ge", 0.8846, 0.6268, 0.4258], ["Ge", 0.0054, 0.2534, 0.375], ["Ge", 0.2475, 0.0013, 0.3764], ["Ge", 0.0054, 0.7473, 0.3757], ["Ge", 0.2474, 0.5011, 0.3769], ["Ge", 0.4967, 0.2427, 0.3748], ["Ge", 0.7607, 0.0149, 0.373], ["Ge", 0.5054, 0.7532, 0.3703], ["Ge", 0.7541, 0.5001, 0.3768], ["Ge", 0.125, 0.125, 0.3267], ["Ge", 0.375, 0.375, 0.3267], ["Ge", 0.125, 0.625, 0.3267], ["Ge", 0.375, 0.875, 0.3267], ["Ge", 0.625, 0.125, 0.3267], ["Ge", 0.875, 0.375, 0.3267], ["Ge", 0.625, 0.625, 0.3267], ["Ge", 0.875, 0.875, 0.3267], ["Ge", 0.0, 0.0, 0.28], ["Ge", 0.25, 0.25, 0.28], ["Ge", 0.0, 0.5, 0.28], ["Ge", 0.25, 0.75, 0.28], ["Ge", 0.5, 0.0, 0.28], ["Ge", 0.75, 0.25, 0.28], ["Ge", 0.5, 0.5, 0.28], ["Ge", 0.75, 0.75, 0.28], ["Ge", 0.125, 0.375, 0.2333], ["Ge", 0.375, 0.125, 0.2333], ["Ge", 0.125, 0.875, 0.2333], ["Ge", 0.375, 0.625, 0.2333], ["Ge", 0.625, 0.375, 0.2333], ["Ge", 0.875, 0.125, 0.2333], ["Ge", 0.625, 0.875, 0.2333], ["Ge", 0.875, 0.625, 0.2333], ["Ge", 0.0, 0.25, 0.1867], ["Ge", 0.25, 0.0, 0.1867], ["Ge", 0.0, 0.75, 0.1867], ["Ge", 0.25, 0.5, 0.1867], ["Ge", 0.5, 0.25, 0.1867], ["Ge", 0.75, 0.0, 0.1867], ["Ge", 0.5, 0.75, 0.1867], ["Ge", 0.75, 0.5, 0.1867], ["Ge", 0.125, 0.125, 0.14], ["Ge", 0.375, 0.375, 0.14], ["Ge", 0.125, 0.625, 0.14], ["Ge", 0.375, 0.875, 0.14], ["Ge", 0.625, 0.125, 0.14], ["Ge", 0.875, 0.375, 0.14], ["Ge", 0.625, 0.625, 0.14], ["Ge", 0.875, 0.875, 0.14], ["Ge", 0.0, 0.9965, 0.0943], ["Ge", 0.247, 0.2507, 0.0907], ["Ge", 0.993, 0.4984, 0.0903], ["Ge", 0.2524, 0.7493, 0.0933], ["Ge", 0.4915, 0.006, 0.0928], ["Ge", 0.749, 0.2551, 0.0931], ["Ge", 0.4926, 0.5044, 0.0935], ["Ge", 0.7498, 0.7551, 0.0933], ["Ge", 0.1132, 0.3656, 0.042], ["Ge", 0.369, 0.1251, 0.0415], ["Ge", 0.1227, 0.868, 0.0484], ["Ge", 0.3753, 0.6317, 0.0428], ["Ge", 0.6223, 0.3866, 0.0478], ["Ge", 0.8702, 0.1179, 0.0498], ["Ge", 0.6152, 0.877, 0.0487], ["Ge", 0.8676, 0.6305, 0.0435], ["Ge", 0.0095, 0.1988, 0.9974], ["Ge", 0.2328, 0.9937, 0.9972], ["Ge", 0.0171, 0.7343, 0.9981], ["Ge", 0.2175, 0.5238, 0.0029], ["Ge", 0.5192, 0.2466, 0.0006], ["Ge", 0.7184, 0.0223, 0.0045], ["Ge", 0.5363, 0.7318, 0.9979], ["Ge", 0.685, 0.5632, 0.0065], ["Zr", 0.343, 0.2352, 0.6622], ["Hf", 0.8371, 0.2815, 0.7974], ["O", 0.827, 0.0547, 0.7768], ["O", 0.9073, 0.1987, 0.8553], ["Hf", 0.5026, 0.072, 0.832], ["Zr", 0.7593, 0.0093, 0.5477], ["O", 0.1468, 0.3737, 0.7939], ["O", 0.8566, 0.858, 0.7213], ["O", 0.0935, 0.7788, 0.5385], ["Hf", 0.8278, 0.5996, 0.8315], ["O", 0.1107, 0.0873, 0.9827], ["O", 0.7253, 0.4671, 0.5848], ["O", 0.3819, 0.4168, 0.7958], ["O", 0.3549, 0.1015, 0.7866], ["O", 0.6815, 0.5416, 0.9498], ["O", 0.445, 0.2397, 0.5152], ["Hf", 0.5445, 0.7624, 0.7941], ["Hf", 0.4342, 0.412, 0.552], ["O", 0.2903, 0.0642, 0.692], ["O", 0.5129, 0.6312, 0.6733], ["O", 0.7841, 0.0529, 0.689], ["N", 0.7497, 0.5206, 0.6739], ["O", 0.6431, 0.6671, 0.5751], ["Hf", 0.0576, 0.3238, 0.8508], ["Hf", 0.287, 0.7274, 0.7445], ["O", 0.0576, 0.4965, 0.5319], ["Hf", 0.2902, 0.2603, 0.7995], ["Zr", 0.6121, 0.6209, 0.8982], ["O", 0.9709, 0.2227, 0.6761], ["O", 0.1771, 0.2517, 0.6297], ["O", 0.2678, 0.4661, 0.9519], ["O", 0.4094, 0.1288, 0.6141], ["O", 0.0405, 0.4125, 0.9054], ["Hf", 0.8239, 0.3179, 0.5771], ["Zr", 0.4664, 0.0953, 0.556], ["O", 0.472, 0.4768, 0.8824], ["O", 0.6301, 0.0832, 0.88], ["O", 0.3957, 0.857, 0.7785], ["N", 0.0114, 0.4935, 0.7091], ["O", 0.9975, 0.6547, 0.8773], ["N", 0.2763, 0.921, 0.9477], ["Hf", 0.3434, 0.6161, 0.6354], ["Hf", 0.6463, 0.5967, 0.7219], ["Zr", 0.5833, 0.3983, 0.6501], ["Hf", 0.345, 0.343, 0.9125], ["O", 0.327, 0.0269, 0.5261], ["O", 0.6265, 0.0482, 0.5894], ["O", 0.6072, 0.9058, 0.8267], ["O", 0.0645, 0.0244, 0.5147], ["Hf", 0.1171, 0.3772, 0.588], ["O", 0.9889, 0.2418, 0.5751], ["N", 0.159, 0.5398, 0.6141], ["Hf", 0.2309, 0.0567, 0.893], ["Hf", 0.6942, 0.966, 0.7401], ["O", 0.7145, 0.293, 0.9089], ["O", 0.4328, 0.6245, 0.7715], ["Hf", 0.7845, 0.6351, 0.6203], ["O", 0.2151, 0.7524, 0.6331], ["O", 0.2545, 0.3348, 0.5435], ["O", 0.9644, 0.8139, 0.9533], ["O", 0.3198, 0.2928, 0.7294], ["Hf", 0.945, 0.097, 0.7235], ["O", 0.3574, 0.8435, 0.6965], ["O", 0.8705, 0.6336, 0.5555], ["O", 0.0556, 0.9929, 0.7644], ["N", 0.3798, 0.9662, 0.8689], ["N", 0.5319, 0.77, 0.9383], ["Hf", 0.6074, 0.2675, 0.746], ["Hf", 0.3835, 0.4615, 0.7265], ["O", 0.2667, 0.6729, 0.8865], ["O", 0.9405, 0.4248, 0.6166], ["O", 0.4853, 0.3148, 0.9507], ["N", 0.7225, 0.7964, 0.6426], ["Hf", 0.5534, 0.8145, 0.6663], ["N", 0.1131, 0.6219, 0.9749], ["O", 0.9198, 0.1982, 0.951], ["Hf", 0.041, 0.1153, 0.6228], ["N", 0.1239, 0.7726, 0.7187], ["O", 0.5405, 0.3269, 0.5885], ["N", 0.9564, 0.7135, 0.6341], ["O", 0.634, 0.147, 0.9877], ["O", 0.3308, 0.7768, 0.5213], ["O", 0.4477, 0.7901, 0.6097], ["O", 0.4082, 0.5811, 0.5728], ["Hf", 0.9987, 0.0492, 0.8244], ["N", 0.5584, 0.4876, 0.5109], ["O", 0.7515, 0.2711, 0.6339], ["O", 0.2081, 0.621, 0.7951], ["Hf", 0.37, 0.8147, 0.9054], ["Zr", 0.1891, 0.9278, 0.5469], ["Hf", 0.8823, 0.8781, 0.6528], ["Hf", 0.4136, 0.9983, 0.7335], ["O", 0.2383, 0.4413, 0.8674], ["O", 0.7505, 0.9855, 0.9495], ["N", 0.8382, 0.4037, 0.5028], ["N", 0.3942, 0.4194, 0.6527], ["O", 0.2697, 0.197, 0.9291], ["N", 0.757, 0.7364, 0.8772], ["N", 0.6133, 0.7928, 0.733], ["Zr", 0.642, 0.1117, 0.6508], ["Hf", 0.8884, 0.3877, 0.6799], ["O", 0.0775, 0.9664, 0.8818], ["N", 0.5424, 0.2375, 0.6799], ["N", 0.5627, 0.438, 0.7259], ["O", 0.9688, 0.863, 0.8224], ["N", 0.6591, 0.2818, 0.8105], ["Zr", 0.0571, 0.5178, 0.7732], ["Hf", 0.0415, 0.6512, 0.5741], ["O", 0.783, 0.294, 0.7316], ["N", 0.5563, 0.9317, 0.5233], ["N", 0.1701, 0.9966, 0.6059], ["N", 0.8406, 0.9037, 0.4945], ["Hf", 0.9524, 0.8278, 0.8879], ["Hf", 0.1975, 0.9123, 0.6658], ["Hf", 0.0972, 0.6259, 0.6734], ["O", 0.8411, 0.9769, 0.8762], ["O", 0.4788, 0.6961, 0.8546], ["Hf", 0.9897, 0.8213, 0.7591], ["O", 0.4272, 0.2425, 0.8555], ["N", 0.9232, 0.4354, 0.815], ["O", 0.8772, 0.005, 0.5991], ["N", 0.558, 0.9855, 0.6866], ["Hf", 0.5995, 0.3457, 0.8671], ["O", 0.3527, 0.4178, 0.4743], ["O", 0.9419, 0.6575, 0.783], ["Hf", 0.72, 0.5593, 0.5276], ["Hf", 0.7975, 0.1459, 0.9092], ["Zr", 0.6813, 0.9039, 0.8895], ["O", 0.6981, 0.499, 0.8601], ["Hf", 0.4973, 0.7429, 0.5522], ["N", 0.7582, 0.1808, 0.5277], ["Hf", 0.3517, 0.5632, 0.8348], ["O", 0.9888, 0.2061, 0.7759], ["N", 0.1576, 0.1689, 0.8432], ["N", 0.5677, 0.0825, 0.7648], ["Hf", 0.1283, 0.5625, 0.9085], ["N", 0.027, 0.9907, 0.6745], ["O", 0.6951, 0.6283, 0.7871], ["O", 0.6588, 0.7046, 0.493], ["N", 0.2717, 0.5909, 0.7005]]}, "definitions": "The barrier for holes is the channel's valence edge less the insulator's, and that for electrons is the insulator's conduction edge less the channel's. By our own rule, the glass's valence edge passes over one filled level for every 20 anions, which in oxides usually puts it 0.2 to 0.7 eV under the highest, and with nitrogen can put it further. Its conduction edge passes over up to as many empty levels that are spread over fewer than ten atoms.", "run_times": ["r²SCAN and HSE06 on the channel's crystal in our DFT code (8 atoms): 44 s on 16 vCPUs (Intel Xeon).", "melt, quench and vibrations of the glass with PET-MAD, 6 runs (96 atoms): 1,686 to 1,730 s each on 4 vCPUs (AMD EPYC).", "r²SCAN relaxation of the glass in our DFT code, 6 runs (96 atoms): 181 to 949 s each on 16 vCPUs (AMD EPYC, Intel Xeon).", "levels of the glass in our DFT code, once with HSE06 and twice with dielectric-dependent PBE0, 6 runs (96 atoms): 407 to 654 s each on 16 vCPUs (AMD EPYC, Intel Xeon).", "melt and quench of the insulator on the channel with PET-MAD, 10 runs (228 atoms): 990 to 1,280 s each on 16 vCPUs (AMD EPYC).", "r²SCAN relaxation of the stack in our DFT code, 10 runs (228 atoms): 233 to 1,246 s each on 16 vCPUs (AMD EPYC, Intel Xeon)."]}